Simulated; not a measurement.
{"formula": "Ag3AuTe2", "space_group": "I4_132", "property": "spin–orbit splittings at the band edges", "method": {"name": "r²SCAN with spin–orbit coupling", "program": "dft", "known_error": "In our tests on 11 semiconductors with no atom heavier than tellurium, r²SCAN's split-off energies were typically 5% under the measured ones (in Carrier and Wei, arXiv:cond-mat/0403409), while its gaps are usually too narrow, and its spin splittings have had only one test against measurement (Sakano et al., arXiv:1205.3005)."}, "notes": ["The bands, and so the gap, were made self-consistent with spin–orbit coupling, with no atom moved.", "Coordinates of k are in the reciprocal axes of the conventional cell.", "The remaining notes are on the crystal's structure and ground state.", "The ground state's band edges weren't searched for again with spin–orbit coupling, so its gap with that may be too wide. The ground state's two gaps alone don't show whether spin–orbit coupling has inverted the bands.", "r²SCAN puts Cu's and Ag's filled d levels too high, so such a compound's gap is typically 0.6 to 1.1 eV too narrow, and can close."], "caution": "Some of these results are doubtful; see the notes after them.", "values": {"r²SCAN_gap_without_the_coupling_eV": 0.31, "r²SCAN_gap_with_the_coupling_eV": 0.24, "valence_top_at": "near k = (0.46, 0.46, 0)", "conduction_bottom_at": "near k = (0.04, 0, 0)", "valence_spin_splitting_meV": 4, "valence_spin_splitting_coefficient_α_eV_Å": 0.21, "conduction_spin_splitting_meV": 19}, "measured": ["Measured: band gap 0.58 eV (cubic petzite, powder, 300 K, UV-Vis-NIR diffuse reflectance)."], "structure": {"cell": {"a": 10.468}, "sites": [["Ag", "24f", 0.3569, 0, 0.25], ["Au", "8a", 0.125, 0.125, 0.125], ["Te", "16e", 0.2705, 0.2705, 0.2705]], "relaxed_in": "r²SCAN", "starting_structure": "a measured one from the Crystallography Open Database"}, "ground_state": {"method": "r²SCAN", "program": "dft", "energy_above_hull_meV_per_atom": 1, "magnetic_order": "none"}, "notes_on_the_results": {"notes": ["In so narrow a gap the coupling may have inverted the bands, which this calculation doesn't check.", "r²SCAN's gap with the coupling, 0.24 eV, is well under HSE06's with spin–orbit coupling, 0.53, which can make the spin splittings many times too large.", "Without the coupling, neither edge is a threefold level that lies clear of the other bands, so no split-off energy is given.", "Spins at the valence edge: the band's two branches lie 4.2 meV apart. The edge lies 0.035 Å⁻¹ from N, where time reversal makes them meet, and 1.3 meV higher than the band there. Near N they part by 2αk, with a linear coefficient α of 0.21 eV Å across [1 1 0] and 0.06 along it. The edge's offset is partly in a direction with less splitting, and parts the levels only as 0.010 Å⁻¹ would at the largest α. The spins point towards the point or away from it, in a radial pattern, one way where k lies along [0 0 1] and the other way where it lies across that. Their component along any one axis makes up at most 48% of their squared length, with each direction of k weighted by its splitting squared. The points that are equivalent to it, or nearly, have other axes, and over them all the share is 33%. Rashba's pattern makes up 0% of the spins' squared length, with the same weights.", "Spins at the conduction edge: the next level's spin isn't opposed to the edge's. The edge and the nearest level with an opposed spin lie 19 meV apart. The edge lies 0.025 Å⁻¹ from Γ, where time reversal makes them meet, and 4.7 meV lower than the band there. At Γ the level is fourfold, or nearly, so no one linear coefficient describes it. In the directions that were tried, a step of 0.004 Å⁻¹ parts the two levels nearest the gap as an α of up to 0.18 eV Å would, which doesn't count.", "The remaining notes are on the crystal's structure and ground state.", "Learned potentials relaxed some other structures of this formula and put them higher, and DFT didn't calculate them, so one may still be lower."]}, "run_times": {"this_property": ["r²SCAN+SOC single point with band energies (24 atoms, 3×3×3 k-mesh, with a search for the band edges over many further k-points): 1.8 min on 16 vCPUs (AMD EPYC)."]}}